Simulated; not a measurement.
{"formula": "NaTa3O8", "space_group": "Ibam", "property": "dielectric response", "method": {"name": "r²SCAN perturbation theory, at 0 K", "program": "dft", "known_error": "In our tests against measurements, in r²SCAN, electronic permittivities over 5, in transition metals' compounds, were typically 16% too high (12 crystals), and static ones over 40 were from 6 to 130% too high, the largest worst (8, mostly measured at room temperature)."}, "notes": ["The indices and the reflectance, at normal incidence, hold well below the gap and above the vibrations, and the polarisability is by Clausius and Mossotti's relation. A single permittivity is a mean over directions, and the single index and the reflectance follow from the mean electronic permittivity. The principal indices are listed lowest first, and the birefringence is their spread.", "Tensors have x along a and y in the plane of a and b, and a Born tensor is that of the atom at its site's listed position, with a row for each direction of the field. An element's sites are numbered in the structure's order.", "The listed frequencies are harmonic, at Γ and transverse, with each degenerate set given once. Stability away from Γ wasn't calculated.", "The values leave out spin–orbit coupling.", "The remaining notes are on the crystal's structure and ground state.", "A real form can lie above another if it is made at high pressure or temperature. DFT can also misrank two forms, as r²SCAN puts rutile above anatase, and hcp Co above bcc.", "In a wide-gap oxide of Ti, V, Nb, Ta, Mo or W, the gap in r²SCAN is typically 0 to 15% below the measured edge of absorption, by our tests."], "caution": "Some of these results are doubtful; see the notes after them.", "structure": {"cell": {"a": 7.244, "b": 10.411, "c": 7.024}, "sites": [["Na", "4a", 0, 0, 0.25], ["Ta", "4b", 0.5, 0, 0.25], ["Ta", "8j", 0.2395, 0.2628, 0], ["O", "8j", 0.0112, 0.8272, 0], ["O", "8j", 0.115, 0.4298, 0], ["O", "16k", 0.1947, 0.358, 0.2968]], "relaxed_in": "r²SCAN", "starting_structure": "a measured one from the Crystallography Open Database"}, "values": {"static_permittivity": 42.4, "electronic_permittivity": 5.18, "ionic_permittivity": 37.2, "refractive_index": 2.28, "principal_refractive_indices": [2.239, 2.248, 2.338], "birefringence": 0.099, "reflectance_below_the_gap": 0.152, "electronic_polarisability_Å3_per_formula_unit": 18.4, "static_permittivity_tensor": [[74.1, 0, 0], [0, 30.7, 0], [0, 0, 22.3]], "electronic_permittivity_tensor": [[5.47, 0, 0], [0, 5.06, 0], [0, 0, 5.01]], "born_charges_e": [{"site": "Na", "mean": 1.18, "tensor": [[1.15, 0, 0], [0, 1.35, 0], [0, 0, 1.03]]}, {"site": "Ta1", "mean": 6.83, "tensor": [[6.24, 0, 0], [0, 7.81, 0], [0, 0, 6.43]]}, {"site": "Ta2", "mean": 6.81, "tensor": [[8.22, -0.17, 0], [-1.24, 5.92, 0], [0, 0, 6.29]]}, {"site": "O1", "mean": -2.83, "tensor": [[-5.53, -0.22, 0], [0.15, -1.55, 0], [0, 0, -1.42]]}, {"site": "O2", "mean": -2.45, "tensor": [[-1.86, 1.18, 0], [1.21, -2.81, 0], [0, 0, -2.67]]}, {"site": "O3", "mean": -2.77, "tensor": [[-2.26, 1.24, -0.46], [1.33, -3.07, 0.82], [-0.52, 0.89, -2.97]]}], "infrared_active_frequencies_cm-1": [70, 103, 124, 129, 136, 148, 158, 185, 201, 233, 270, 270, 282, 334, 356, 362, 411, 439, 452, 534, 544, 559, 568, 657, 734, 798, 850], "permittivity_that_each_adds": [5.72, 2.69, 0.08, 0.89, 6.11, 1.01, 5.24, 0.12, 3.84, 2.94, 3.56, 0.41, 0.29, 0.14, 0.36, 0.04, 0.74, 0.0, 0.01, 0.94, 1.1, 0.51, 0.41, 0.01, 0.02, 0.01, 0.01], "other_optical_frequencies_cm-1": [73, 98, 106, 116, 118, 119, 123, 153, 164, 178, 188, 203, 220, 223, 256, 258, 278, 283, 290, 326, 333, 335, 350, 390, 400, 410, 416, 453, 465, 497, 517, 549, 559, 566, 623, 758, 766, 785, 810, 841, 864, 872], "highest_polar_longitudinal_frequency_cm-1": 862}, "ground_state": {"method": "r²SCAN", "program": "dft", "energy_above_hull_meV_per_atom": 8, "magnetic_order": "none"}, "notes_on_the_results": {"notes": ["The k-mesh may be coarse for the vibrations. It wasn't refined further, since a small error in their forces would change the static permittivity by under 4%.", "Of the 37.2 that the ions add to the mean permittivity, 6.11 comes from the vibration at 136 cm⁻¹ (kinetic energy 46% Na and 45% O), 5.72 from that at 70 cm⁻¹ (88% Ta) and 5.24 from that at 158 cm⁻¹ (74% O and 22% Na). The polar vibrations' mean frequency, weighted by what each adds and taken over inverse squares, is 127 cm⁻¹.", "The lowest optical vibration's kinetic energy is 88% Ta, and the highest one's 99% O.", "The structure's symmetry forbids piezoelectricity.", "The remaining notes are on the crystal's structure and ground state.", "The crystal lies 8 meV per atom above another structure of this formula, one built by analogy with a form of LiTa₃O₈, in space group C2/c."]}, "run_times": {"this_property": ["r²SCAN DFPT Γ-point phonons, permittivity and Born charges with their ground state (24 atoms, 48 k-points, further k-points of its own for the field's response): 2.7 min on 4 vCPUs (Intel Xeon 6975P-C)."]}}